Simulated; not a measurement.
{"formula": "SrCuAs2O7", "space_group": "P2_1/c", "property": "altermagnetism and spin splitting", "method": {"name": "r²SCAN+U (U = 3 eV on Cu)", "program": "dft", "known_error": "Its classing of a given order agreed with a second analysis for all 137 antiferromagnets in our tests, so it is as sure as the calculated order and structure."}, "notes": ["These values belong to the calculated collinear order, which may well not be the real one, and another order would have others.", "The remaining notes are on the crystal's structure and ground state.", "In our tests on ten oxides and oxychlorides of divalent Cu, the gap in r²SCAN with a U missed measured ones by 0.4 eV on average, and was from 1.0 too narrow to 0.4 too wide.", "r²SCAN+U can choose the wrong magnetic order, or give one to a crystal that really has none."], "caution": "Some of these results are doubtful; see the notes after them.", "structure": {"cell": {"a": 5.585, "b": 8.295, "c": 13.87, "beta": 111.88}, "sites": [["Sr", "4e", 0.0057, 0.1617, 0.2162], ["Cu", "4e", 0.3183, 0.6397, 0.6181], ["As", "4e", 0.3319, 0.187, 0.0066], ["As", "4e", 0.4053, 0.0293, 0.6574], ["O", "4e", 0.0975, 0.1628, 0.8917], ["O", "4e", 0.1599, 0.0509, 0.6959], ["O", "4e", 0.2779, 0.0961, 0.1059], ["O", "4e", 0.3147, 0.1055, 0.5316], ["O", "4e", 0.3259, 0.6264, 0.7655], ["O", "4e", 0.3593, 0.651, 0.4814], ["O", "4e", 0.4965, 0.1599, 0.3474]], "relaxed_in": "r²SCAN+U (U = 3 eV on Cu)", "starting_structure": "a calculated one from the Materials Project"}, "values": {"is_altermagnet": false, "largest_spin_moment_within_a_sphere_μB": 0.73, "best_other_order_less_best_altermagnet_meV_per_magnetic_atom": -0.2}, "ground_state": {"method": "r²SCAN+U", "program": "dft", "energy_above_hull_meV_per_atom": 0, "magnetic_order": "antiferromagnetic"}, "notes_on_the_results": {"notes": ["In the calculated order, spins are opposed in all of the Cu–Cu pairs at 4.48 Å and in all at 5.02 Å. The real crystal's pattern can be another.", "It isn't an altermagnet, since an inversion takes one spin's atoms to the other's, which makes the two spins' bands the same at every k-point. Of the orders that were searched, the best altermagnet lies within 0.5 meV per Cu of it, which is too close to rank. That compares the best order of each sort on the structure and k-points of the search's rougher runs, and so leaves out what each gains by relaxing."]}}